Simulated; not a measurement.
{"formula": "SrCa2BiP", "space_group": "P4/mmm", "property": "lattice thermal conductivity", "of": {"temperature_K": 300}, "method": {"name": "harmonic phonons by finite displacements in r²SCAN+rVV10", "program": "Our DFT code for the forces and phonopy 4.13 for the interpolation, with our own scripts for the force constants and sums", "known_error": "In our tests of r²SCAN, 11 of 136 crystals with a measured structure had an imaginary mode, and in 7 crystals whose lowest mode was at 20i to 73i cm⁻¹, VASP's lay within 9 cm⁻¹ of it."}, "notes": ["The vibrations are calculated without spin–orbit coupling, which can shift them with such heavy atoms.", "The remaining notes are on the crystal's structure and ground state.", "Without spin–orbit coupling, the gap in r²SCAN+rVV10 of a compound of Pb, Bi or Po can be far wider than the real one, as it is in PbTe and Bi₂Te₃.", "With spin–orbit coupling a gap in r²SCAN+rVV10 is usually too narrow, so it needn't be nearer the real one than the gap without."], "caution": "Some of these results are doubtful; see the notes after them.", "structure": {"cell": {"a": 5.4, "c": 5.719}, "sites": [["Sr", "1a", 0, 0, 0], ["Ca", "2e", 0, 0.5, 0.5], ["Bi", "1c", 0.5, 0.5, 0], ["P", "1b", 0, 0, 0.5]], "relaxed_in": "r²SCAN+rVV10", "starting_structure": "a calculated one from the Alexandria database"}, "values": {"conductivity_W_per_m_K": null}, "ground_state": {"method": "r²SCAN+rVV10", "program": "our DFT code", "energy_above_hull_meV_per_atom": 103, "magnetic_order": "none"}, "notes_on_the_results": {"notes": ["No conductivity was calculated, since the Boltzmann equation needs every phonon to be real.", "There are imaginary modes at 6 of the 7 wavevectors that were calculated. The lowest calculated mode is 84i cm⁻¹ at M. It has 100% of its kinetic energy on Ca, and moves the atoms mostly perpendicular to c. Ca moves furthest. So the crystal would distort at 0 K, unless zero-point motion prevents it. Heat can make such a structure stable, which harmonic phonons can't show."]}, "run_times": {"this_property": ["Our DFT code, r²SCAN+rVV10 single point (5 atoms, 432 k-points): 11 s on 4 vCPUs (Intel Xeon).", "Our DFT code, r²SCAN+rVV10 single point, 25 runs: from 7 s (5 atoms, 432 k-points) to 94 s (20 atoms, 108 k-points) on 16 vCPUs, summing to 12 min.", "Our DFT code, r²SCAN DFPT permittivity and Born charges with their ground state (5 atoms, 250 k-points, 1,458-point k-mesh for the density and further k-points of its own for the field's response): 15 s on 16 vCPUs (AMD EPYC).", "phonopy, phonon spectrum and thermal properties from given force constants (5 atoms): 2 s on 4 vCPUs (AMD EPYC).", "phonopy, phonon density of states from given force constants (5 atoms): 2 s on 4 vCPUs (AMD EPYC).", "Together these used 3.4 vCPU-hours."]}}